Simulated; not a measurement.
{"formula": "PtCuAl", "space_group": "C2/m", "property": "plasma frequency and Fermi velocity", "method": {"name": "r²SCAN", "program": "The DFT code and BoltzTraP2 26.3.1", "known_error": "In our tests on 28 metals, its plasma frequencies missed the measured ones by 13% in the median and were mostly too high, most of all in the magnets Fe and FeSn, at 1.7 and 2.6 times the measured."}, "notes": ["BoltzTraP2 interpolated the bands from 767 irreducible k-points. The sums over the Fermi surface are at 300 K, without spin–orbit coupling. The plasma frequency is Drude's, unscreened. All electrons are taken to have one mean free path λ, which isn't calculated. Correlations that make electrons heavier are left out."], "structure": {"cell": {"a": 8.147, "b": 3.907, "c": 5.261, "beta": 103.59}, "sites": [["Pt", "4i", 0.33, 0, 0.2002], ["Cu", "2a", 0, 0, 0], ["Cu", "2c", 0, 0, 0.5], ["Al", "4i", 0.342, 0, 0.6932]], "relaxed_in": "r²SCAN", "starting_structure": "a calculated one from the Alexandria database"}, "values": {"plasma_frequency_eV": 6.8, "rms_fermi_velocity_1e5_m_per_s": 8.45, "resistivity_times_mean_free_path_1e-16_ohm_m2": 9.6, "lowest_plasma_frequency_eV": 6.29, "highest_plasma_frequency_eV": 7.69, "resistivity_times_mean_free_path_along_best_axis_1e-16_ohm_m2": 8.02, "resistivity_times_mean_free_path_along_worst_axis_1e-16_ohm_m2": 11.0}, "ground_state": {"method": "r²SCAN", "program": "dft", "energy_above_hull_meV_per_atom": 56, "magnetic_order": "none"}, "notes_on_the_results": {"notes": ["The plasma frequency is 7.69 eV at 7° from a, 6.33 along b and 6.29 at 7° from the normal to the ab plane, with a root mean square of 6.80. On their own k-mesh, these sums have 0.34 states per eV and atom at the Fermi level.", "The resistivity times λ is 8.02 × 10⁻¹⁶ Ω m² at 4° from a, 10.3 along b and 11.0 at 4° from the normal to the ab plane, with a harmonic mean of 9.60."]}, "run_times": {"this_property": ["r²SCAN single point with band energies (6 atoms, 576 k-points, bands at 262 k-points): 20 s on 4 vCPUs (AMD EPYC).", "r²SCAN single point with band energies, 2 runs (6 atoms, 576 k-points): 11 s (bands at 320 k-points) and 12 s (bands at 767 k-points) on 16 vCPUs (AMD EPYC).", "BoltzTraP2, band interpolation and Boltzmann transport, 2 runs (6 atoms, 4 bands): 8 s (767 irreducible k-points) and 9 s (262 irreducible k-points) on 4 vCPUs (AMD EPYC).", "Together these used 8.6 vCPU-minutes."]}}